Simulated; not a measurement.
{"formula": "PuAlSiH", "space_group": "P-6m2", "property": "orbital make-up of the electronic states", "method": {"name": "r²SCAN, with Löwdin's projections of the states", "program": "our DFT code", "known_error": "In our tests on 61 crystals, our DFT code and VASP agreed within 0.05 eV on a centre and 1 point on a share nine times in ten, but another choice of orbitals often changes a share by 10 to 60% of itself, and typically moves a centre by 0.1 eV, or by 0.3 for an early metal's d and 0.7 for a metal's p."}, "notes": ["Our DFT code projects the states on free atoms' orbitals, made orthogonal by Löwdin's method, and our own script averages over energy, so counts and shares are approximate.", "A shell's centre is the mean energy of the middle 80% of its filled states, over all its element's atoms, and its marks are the means around their 10% and 90% points. Its count includes its share of the bonds, so a formally empty shell has one too.", "Energies are from the Fermi level, and states are counted down to −12 eV, or −17 for Pu 6d, Al 3p and Si 3p. A shell may have gaps between its marks, so its centre is a mean and needn't be a level. Weight in a distant band can pull a mark far out, and the centre too.", "In reality the 5f states of Pu are much changed by spin–orbit coupling and by correlation, which are left out, so their figures are only a rough guide.", "Densities of states are of both spins, and are converged to about 5%, except beside narrow peaks and in dips. Those at the Fermi level are averaged over about 0.1 eV, so beside a steep edge they take in its tail.", "The rest of the states lies in shells that aren't named, such as most elements' outer s, or in no orbital, as between the atoms. Most metals' empty p shells aren't projected on, so their neighbours' counts and shares take in part of that weight.", "The d shell of Pu is wide enough to take in part of the neighbours' states, so its weight in the filled states and at the Fermi level can be too high.", "The remaining notes are on the crystal's structure and ground state.", "A partly filled 5f shell has several states in r²SCAN, and a calculation can end in one that is up to 0.1 eV per atom above the lowest, with another gap and another ranking of the magnetic orders. In our tests, r²SCAN's volumes for metals with moments on plutonium ran from 6% too small to 10% too large.", "The ground state's moments on plutonium are the spins alone, without the orbital moments that spin–orbit coupling brings. The real moments on plutonium, and their order, may be quite different, and in many such metals they vanish.", "DFT can miss strong correlation in the 5f bands of plutonium, so the real states at the Fermi level may be quite different.", "r²SCAN can give a metal moments that are too large, or that the real one lacks, and can choose the wrong order."], "caution": "The crystal's structure or ground state is in some doubt; see the notes after the results.", "structure": {"cell": {"a": 4.173, "c": 4.154}, "sites": [["Pu", "1a", 0, 0, 0], ["Al", "1d", "1/3", "2/3", 0.5], ["Si", "1f", "2/3", "1/3", 0.5], ["H", "1c", "1/3", "2/3", 0]], "relaxed_in": "r²SCAN", "starting_structure": "a calculated one, made by putting other elements into a structure from the Materials Project or the Crystallography Open Database and relaxing it with the learned potential PET-OMat"}, "values": {"filled_shells": {"Pu 6d": {"electrons_per_atom": 2.4, "centre_eV": -4.21, "lower_mark_eV": -8.8, "upper_mark_eV": -1.0}, "Pu 5f": {"electrons_per_atom": 5.6, "centre_eV": -0.85, "lower_mark_eV": -1.9, "upper_mark_eV": -0.3}, "Al 3p": {"electrons_per_atom": 1.8, "centre_eV": -4.75, "lower_mark_eV": -9.1, "upper_mark_eV": -1.5}, "Si 3p": {"electrons_per_atom": 2.9, "centre_eV": -3.22, "lower_mark_eV": -6.2, "upper_mark_eV": -1.7}, "H 1s": {"electrons_per_atom": 1.0, "centre_eV": -5.91, "lower_mark_eV": -8.1, "upper_mark_eV": -3.1}}, "states_at_the_fermi_level_per_eV_per_atom": 0.074, "mean_states_per_eV_per_atom_in_ranges_from_the_fermi_level": {"−1.5 to 0 eV": 0.87, "−0.3 to 0 eV": 0.53, "0 to 0.3 eV": 0.26, "0 to 1.5 eV": 0.57}, "shares_at_the_fermi_level_percent": {"Pu 5f": 70, "Pu 6d": 16, "Al 3p": 6, "Si 3p": 4, "H 1s": 1, "the rest": 4}, "states_at_the_fermi_level_per_eV_per_atom_of_its_element": {"Pu 6d": 0.046, "Pu 5f": 0.2, "Al 3p": 0.019, "Si 3p": 0.011, "H 1s": 0.002}}, "ground_state": {"method": "r²SCAN", "program": "our DFT code", "energy_above_hull_meV_per_atom": 1, "magnetic_order": "antiferromagnetic"}, "notes_on_the_results": {"notes": ["Within 1.5 eV of the Fermi level the density of states, per eV and atom and averaged over about 0.1 eV, is highest (2.06) at −0.75 eV. It stays above half of that from −0.93 to −0.28 eV. Within 1.5 eV of the Fermi level it is lowest (0.064) at +0.05 eV.", "The remaining notes are on the crystal's structure and ground state.", "In its magnetic order, a distortion shifts atoms by up to 0.01 Å, which is averaged out in the structure that is given.", "The ground state's bands, in r²SCAN, touch or overlap only slightly, and that functional can close a real gap.", "Spin–orbit coupling takes the ground state's density of states at the Fermi level from 0.07 to 0.15 per eV per atom."]}, "run_times": {"this_property": ["Our DFT code, r²SCAN single point with density of states (8 atoms, 405 k-points, 2,304-point k-mesh for the density of states, spin-polarised): 20 s on 16 vCPUs (AMD EPYC)."]}}